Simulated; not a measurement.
{"material": "Fm-3m LaMg₃(110) on Pm-3m LaZn(110)", "family": "joints between two conductors", "design": {"substrate": "LaZn", "film": "LaMg3", "fit": 1}, "method": "One abrupt interface between two stoichiometric slabs in vacuum, at 0 K, with the film strained to the substrate. Indices are on the axes of each space group's standard setting. Each crystal was relaxed beforehand in r²SCAN+rVV10 in VASP. The learned potential PET-MAD ranked its faces and endings, and with D3 chose the arrangement, and but for magnetic metals and some other magnets set the film's thinning and inner displacements and each slab's far face, which DFT holds as they are. r²SCAN+rVV10 in our DFT code (PAW, 480 eV, dipole correction) relaxed up to 6 Å on each side of the interface, and the same atoms of each slab alone, for up to three pairs of endings. The values are those of the pair with the highest work of separation less the cost of its two cuts, which is the potential's less what the bare slabs gain in DFT.", "check_against_measurements": {"summary": "The works were compared with published values for 30 pairs. The 6 pairs of solid elements, whose values rest on estimated surface energies, were 0.27 J/m² off (root mean square), but the 24 of a metal on a carbide, nitride or boride, mostly measured as liquid drops and then raised by 28% (the median by which the solid metals' calculated surface energies exceed their liquids' measured surface tensions), were 1.3 J/m² too high on average, and their differences hardly beat predicting none (1.15 against 1.26 J/m²). The work functions of 41 faces, nearly all of elements, were 0.31 eV off, and 0.11 eV too low on average. Works between other compounds, and the distance, are unchecked. About a fifth of the library was added after this comparison: most of its magnets, ordered alloys and semimetals, every crystal of over 24 atoms, and those with Pr, Nd or a noble gas.", "properties": {"work of separation": {"bar": "missed, with an error in a change of 1.18 J/m², against a bar of 0.45 and 1.44 for predicting no change", "least_change_taken_as_resolved": "1.45 J/m²"}, "contact potential": {"bar": "missed, with an error in a change of 0.41 eV, against a bar of 0.30 and 0.82 for predicting no change", "least_change_taken_as_resolved": "0.45 eV"}}}, "warnings": ["Nothing tests how far the two crystals would react in time, or whether this interface could be grown. Other faces, endings or oxygen contents can give very different values."], "substrate": {"formula": "LaZn", "space_group": "Pm-3m", "lattice_lengths_A": [3.736, 3.736, 3.736], "face": "(110)", "cells_in_the_ending": 1, "outer_planes_before_relaxing": "LaZn, LaZn at 2.6 Å", "on_the_relaxed_bare_face": "each element's outermost atom lies at a depth of 0.0 Å for La and 0.0 Å for Zn", "bare_work_function_eV": 3.22}, "film": {"formula": "LaMg3", "space_group": "Fm-3m", "lattice_lengths_A": [7.47, 7.47, 7.47], "face": "(110)", "cells_in_the_ending": 1, "outer_planes_before_relaxing": "LaMg₃, LaMg₃ at 2.6 Å", "on_the_relaxed_bare_face": "each element's outermost atom lies at a depth of 0.0 Å for Mg and 0.2 Å for La", "note": "The lattice lengths are the unstrained crystal's, and the bare levels the strained film's.", "bare_work_function_eV": 3.6}, "fit": "1 cell of LaMg₃(110) on 2 of LaZn(110), with [1-10] along [1-10], in 39.5 Å² and 40 atoms; the film is strained by +0.0% and +0.0% in the plane and +0.0% along its normal", "values": {"work_of_separation_J_per_m2": 1.93, "shortest_distance_across_A": 2.96, "contact_potential_eV": 0.38}, "standard_errors": {}, "definitions": {"work_of_separation_J_per_m2": "The energy to part the interface into two relaxed slabs, with the film still strained.", "shortest_distance_across_A": "The shortest distance between an atom of the substrate and one of the film.", "contact_potential_eV": "The film's work function less the substrate's, on the bare faces that join."}, "search": ["the learned potential PET-MAD, with D3's dispersion, relaxed 32 placings, and has a work of separation of 1.89 J/m² for this one", "LaZn ends, before relaxing and in one cell of its face, in LaZn, LaZn at 2.6 Å", "LaMg₃ ends, before relaxing and in one cell of its face, in LaMg₃, LaMg₃ at 2.6 Å"], "other_endings": [], "bonding": "shortest distance across 2.96 Å (Mg–Zn, the film's atom first); contacts within 1.17 times their covalent radii and 0.7 Å of both atoms' shortest: Mg–Zn 5.1 per nm² at 2.96–2.97 Å, La–Zn 5.1 per nm² at 3.10–3.11 Å, Mg–La 10.1 per nm² at 3.30–3.54 Å, La–La 5.1 per nm² at 3.79–3.80 Å", "structure": {"cell_A": [[0.0, 5.284, 0.0], [-7.473, 0.0, 0.0], [0.0, 0.0, 38.4]], "symbols": "La Zn La Zn La Zn La Zn La Zn La Zn La Zn La Zn La Zn La Zn La Mg Mg Mg La Mg Mg Mg La Mg Mg Mg La Mg Mg Mg La Mg Mg Mg", "substrate_atoms": 20, "positions_from_the_learned_potential_A": [[-3.74, 5.27, 7.38], [-1.86, 2.63, 7.51], [-3.73, 2.64, 10.06], [-1.86, 0.0, 9.89], [-3.74, 0.0, 12.61], [-1.87, 2.64, 12.61], [-3.74, 2.66, 15.4], [-1.81, 0.01, 15.11], [-3.76, 5.25, 17.55], [-1.67, 2.62, 18.03], [-0.0, 5.27, 7.38], [-5.6, 2.63, 7.51], [-7.47, 2.64, 10.06], [-5.6, 0.0, 9.89], [0.0, 0.0, 12.61], [-5.6, 2.64, 12.61], [-0.0, 2.65, 15.2], [-5.66, 0.01, 15.1], [-0.02, 5.27, 17.83], [-5.83, 2.62, 18.03], [-3.76, 2.63, 30.86], [-0.03, 2.63, 30.69], [-1.8, 5.27, 31.02], [-5.72, 5.27, 31.02], [-0.02, 5.27, 28.34], [-3.76, 5.27, 28.32], [-5.61, 2.63, 28.25], [-1.91, 2.63, 28.25], [-3.76, 2.63, 25.68], [-0.02, 2.63, 25.68], [-1.89, 5.27, 25.68], [-5.63, 5.27, 25.68], [-0.02, 5.28, 23.11], [-3.76, 5.27, 23.07], [-5.59, 2.63, 23.0], [-1.92, 2.63, 23.0], [-3.76, 2.6, 20.27], [-0.02, 2.61, 20.46], [-1.88, 5.24, 20.51], [-5.63, 5.25, 20.51]], "relaxed_positions_A": [[-3.74, 5.27, 7.38], [-1.86, 2.63, 7.51], [-3.73, 2.64, 10.06], [-1.86, 0.0, 9.89], [-3.74, 0.0, 12.61], [-1.87, 2.64, 12.61], [-3.74, 2.66, 15.46], [-1.87, 0.02, 15.13], [-3.74, 5.26, 17.64], [-1.66, 2.62, 18.06], [-0.0, 5.27, 7.38], [-5.6, 2.63, 7.51], [-7.47, 2.64, 10.06], [-5.6, 0.0, 9.89], [0.0, 0.0, 12.61], [-5.6, 2.64, 12.61], [-0.0, 2.66, 15.21], [-5.61, 0.02, 15.13], [-0.01, 5.27, 17.87], [-5.83, 2.62, 18.06], [-3.75, 2.62, 31.02], [-0.02, 2.62, 30.84], [-1.79, 5.26, 31.18], [-5.71, 5.26, 31.18], [-0.01, 5.27, 28.49], [-3.75, 5.26, 28.48], [-5.6, 2.62, 28.4], [-1.9, 2.62, 28.41], [-3.75, 2.62, 25.83], [-0.01, 2.62, 25.83], [-1.88, 5.26, 25.83], [-5.62, 5.26, 25.83], [-0.01, 5.26, 23.25], [-3.75, 5.26, 23.18], [-5.57, 2.62, 23.12], [-1.92, 2.62, 23.12], [-3.75, 2.62, 20.36], [-0.01, 2.62, 20.53], [-1.84, 5.27, 20.62], [-5.65, 5.27, 20.62]], "largest_force_eV_per_A": 0.011}, "run_times": ["structure search with the learned potential PET-MAD and D3 (40 atoms): 101 s on 16 vCPUs (AMD EPYC).", "r²SCAN+rVV10 relaxation of a slab in our DFT code, 3 runs (20 to 40 atoms): 21 to 83 s each on 16 vCPUs (AMD EPYC).", "r²SCAN+rVV10 single point of a slab in our DFT code, 3 runs (20 to 40 atoms): 19 to 60 s each on 16 vCPUs (AMD EPYC)."]}